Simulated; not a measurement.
{"formula": "MnO", "space_group": "Fm-3m", "property": "sound speeds, the Debye temperature, and rough estimates of the thermal conductivity", "method": {"name": "Christoffel's equation for sound, starting from the crystal as relaxed in vdW-DF2", "program": "VASP 6.6.1", "run_in": "vdW-DF2", "by_quantity": ["Debye temperature, longitudinal speed of sound, transverse speed of sound: vdW-DF2, from the elastic constants"], "in_general": "The elastic constants, from strained cells in the ground state's own method, give the speeds and the Debye temperature. Cahill's model gives the conductivity of a glass, and Slack's formula a rough one for the crystal, with no scattering calculated and the anharmonicity guessed from Poisson's ratio. In our test on 51 measured crystals, with r²SCAN's elastic constants, Slack's was typically off by a factor of 2.6, either way. The ground state's own program gives the stresses. Our own scripts fit the elastic constants to them, and apply the published formulas."}, "values": {"longitudinal_sound_speed_of_a_polycrystal_in_km/s": 6.11, "shear_sound_speed_of_a_polycrystal_in_km/s": 2.85, "Debye_mean_of_the_sound_speeds_in_km/s": 3.15, "highest_sound_speed_in_any_direction_in_km/s": 6.57, "lowest_sound_speed_in_any_direction_in_km/s": 2.07, "acoustic_impedance_of_a_polycrystal_in_MRayl": 31.2, "Debye_temperature_from_the_elastic_constants_in_K": 415, "least_lattice_thermal_conductivity_at_300_K_by_Cahill's_model_in_W/(m_K)": 1.09, "lattice_thermal_conductivity_at_300_K_by_Slack's_formula_in_W/(m_K)": 7.2}, "structure": {"cell": {"a": 4.521}, "sites": [["Mn", "4a", 0, 0, 0], ["O", "4b", 0.5, 0.5, 0.5]], "relaxed_in": "vdW-DF2", "starting_structure": "a measured one from the Crystallography Open Database"}, "notes_on_the_results": {"notes": ["Sound, from the elastic constants by VASP's vdW-DF2: in a polycrystal 6.11 km/s lengthwise and 2.85 in shear, from a bulk modulus of 136 GPa, a shear modulus of 41.3 GPa and a density of 5.10 g/cm³. Its acoustic impedance is 31.2 MRayl.", "The three waves' speeds in km/s are 5.68, 3.52 and 3.52 along a. Over all directions they range from 2.07 to 6.57.", "Debye temperature: 415 K, from a mean speed of 3.15 km/s, which is over the single crystal's directions and weights the slowest waves most.", "Cahill's model gives 1.09 W/(m K) at 300 K for the conductivity that its lattice would have as a glass, which is roughly the least that it could have.", "Slack's formula gives 7.2 W/(m K) at 300 K, for 2 atoms in the primitive cell and a Grüneisen parameter of 2.23, which is only guessed from Poisson's ratio, 0.36. No scattering of phonons was calculated."]}, "run_times": {"this_calculation": ["The learned potential PET-OMat, finite-difference Hessian to precondition DFT's relaxation, 5 runs (4 atoms): 1 to 2 s each on 4 vCPUs (AMD EPYC), summing to 8 s.", "VASP, vdW-DF2 relaxation in a fixed cell for the elastic constants, 5 runs (4 atoms, 392 k-points, spin-polarised, 1 step): 36 to 66 s each on 16 vCPUs (AMD EPYC), summing to 4.5 min.", "Together these used 73 vCPU-minutes."]}}